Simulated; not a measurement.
{"formula": "Sc4FeIr3", "space_group": "I4/mmm", "property": "electric field gradients and quadrupole couplings", "method": {"name": "r²SCAN", "program": "dft", "known_error": "These runs use the DFT code's usual PAW data, as the ground state did."}, "notes": ["The gradients are for atoms at rest. Vzz is the tensor's principal value of largest size. A coupling is the size of eQVzz/h, for the isotope's tabulated quadrupole moment Q (Stone, IAEA, INDC(NDS)-0833, 2021). A site's number counts its element's sites in the structure's order.", "Spin–orbit coupling is left out, which can move the gradients at and beside Ir. In our tests it moved some heavy elements' by next to nothing, and Bi's in Bi₂Se₃ by over half.", "The gradients are those of the magnetic state, whose order, uneven filling of the orbitals or slight distortion can give a site a gradient or an asymmetry that the structure's symmetry forbids. Where it makes a site's atoms differ, the largest is given. An NQR line leaves out the hyperfine field of that order, which would split it.", "The remaining notes are on the crystal's structure and ground state.", "r²SCAN puts the magnetic metals Cr, Fe and Co too low in energy beside many of their compounds, so one that has been made can seem unstable, most of all where that element is among its competing phases.", "r²SCAN can give a metal moments that are too large, or that the real one lacks, and can choose the wrong order."], "caution": "Some of these results are doubtful; see the notes after them.", "structure": {"cell": {"a": 4.484, "c": 13.204}, "sites": [["Sc", "8g", 0, 0.5, 0.1259], ["Fe", "2a", 0, 0, 0], ["Ir", "2b", 0, 0, 0.5], ["Ir", "4e", 0, 0, 0.2492]], "relaxed_in": "r²SCAN", "starting_structure": "a calculated one from the Alexandria database"}, "values": {"sites": {"Sc": {"Vzz_1e21_V_per_m2": 1.17, "asymmetry": 0.2, "isotope": "45Sc", "quadrupole_coupling_size_MHz": 6.24, "highest_NQR_line_MHz": 1.33}, "Fe": {"Vzz_1e21_V_per_m2": -9.08, "asymmetry": 0.0}, "Ir1": {"Vzz_1e21_V_per_m2": 11.2, "asymmetry": 0.08, "Vzz_axis": "along c", "isotope": "191Ir", "quadrupole_coupling_size_MHz": 222, "highest_NQR_line_MHz": 111}, "Ir2": {"Vzz_1e21_V_per_m2": 5.28, "asymmetry": 0.15, "Vzz_axis": "along c", "isotope": "191Ir", "quadrupole_coupling_size_MHz": 104, "highest_NQR_line_MHz": 52.3}}}, "ground_state": {"method": "r²SCAN", "program": "dft", "energy_above_hull_meV_per_atom": 48, "magnetic_order": "antiferromagnetic"}, "notes_on_the_results": {"notes": ["At Ir2, a coarser mesh of k-points changes the gradient by 6%.", "By Löwdin's projections in the DFT code, Ir1's d orbitals hold 8.15 electrons, and dxy + dx²−y² − (dxz + dyz)/2 − dz² is −0.01, with z along the axis of Vzz; Ir2's d orbitals hold 8.13 electrons, and dxy + dx²−y² − (dxz + dyz)/2 − dz² is −0.03, with z along the axis of Vzz. These counts move charge from anions to cations, so they compare only between sites with like neighbours, and to about 0.03 electron. A positive imbalance makes Vzz more positive, but uneven p orbitals, which aren't counted, often outweigh it.", "The gradient at Ir1 and Ir2 is less sure than the known error says.", "At Sc and Fe, a coarser mesh of k-points may change the gradient by up to a quarter, or by 0.04 × 10²¹ V/m² where it is small."]}, "run_times": {"this_property": ["r²SCAN single point with electric field gradients, 3 runs (16 atoms, 720 k-points, spin-polarised): 1.9 to 3.8 min each on 16 vCPUs (Intel Xeon), summing to 8.9 min.", "r²SCAN search for the lowest filling of the orbitals with electric field gradients (16 atoms, 720 k-points, spin-polarised): 11 min on 16 vCPUs (Intel Xeon).", "r²SCAN single point with electric field gradients on a coarser k-mesh as a check (16 atoms, 320 k-points, spin-polarised): 92 s on 16 vCPUs (Intel Xeon).", "r²SCAN single point (16 atoms, 320 k-points, spin-polarised): 46 s on 16 vCPUs (AMD EPYC).", "Together these used 5.8 vCPU-hours."]}}